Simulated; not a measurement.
{"formula": "Ba2ZnWO6", "space_group": "Fm-3m", "property": "the electronic and static permittivities, Born charges and optical vibrations at Γ", "method": {"name": "the dielectric response, starting from the crystal as relaxed in HSE06+D3", "program": "our DFT code", "run_in": "HSE06+D3", "as_run": ["Our DFT code calculated the response to a field and the vibrations at Γ by perturbation theory in HSE06+D3, for the relaxed crystal."], "by_quantity": ["birefringence: HSE06+D3, of the electrons alone, at long wavelengths; in size", "refractive index: HSE06+D3, of the electrons alone, at long wavelengths"], "in_general": "Perturbation theory gives the electronic permittivity and, except in most magnets, the Born charges. Where it can't take the ground state's functional, another stands in. Harmonic vibrations give the ions' part. Against measurements, r²SCAN's electronic permittivity was typically 5% off (HSE06's 2%), at worst 31% high or 66% low, and the top frequency 3%. Across 120 crystals, r²SCAN's static permittivity was typically 4% off below 20, and 21% above. Our DFT code gives the electrons' response and force constants. A repeat uses VASP. Our own scripts take slopes where runs give only forces or Berry phases, impose symmetry and sum rules, find the modes, and apply Gonze and Lee's formulas."}, "notes": ["Our DFT code calculated the response to a field and the vibrations at Γ by perturbation theory in HSE06+D3, for the relaxed crystal."], "values": {"electronic_permittivity": 4.3, "static_permittivity": 28.1, "refractive_index": 2.075, "birefringence": 0, "lowest_optical_vibration_at_Γ_in_cm⁻¹": 123, "highest_vibration_at_Γ_without_the_longitudinal_shift_in_cm⁻¹": 861, "highest_vibration_at_Γ_with_the_longitudinal_shift_in_cm⁻¹": 861}, "structure": {"cell": {"a": 8.044}, "sites": [["Ba", "8c", 0.25, 0.25, 0.25], ["Zn", "4a", 0, 0, 0], ["W", "4b", 0.5, 0.5, 0.5], ["O", "24e", 0.2626, 0, 0]], "relaxed_in": "HSE06+D3", "starting_structure": "a calculated one from the Materials Project"}, "notes_on_the_results": {"notes": ["Electronic permittivity ε∞, with the ions held: 4.30. Well below the gap and above the vibrations, the mean gives a refractive index of 2.075.", "Born charges in e, as means over directions: Ba +2.82, Zn +3.15, W +7.14, O −2.65 (principal values −4.14, −1.91 and −1.91).", "Static permittivity, with the ions free and the cell held: 28.1. Of the 23.8 that the ions add to the mean, 13.1 comes from the vibration at 167 cm⁻¹ (kinetic energy 75% Zn and 22% O), 5.18 from that at 307 cm⁻¹ (53% O and 41% W) and 4.31 from that at 135 cm⁻¹ (56% Ba, 23% W and 13% O). The polar vibrations' mean frequency, weighted by what each adds and taken over inverse squares, is 176 cm⁻¹.", "Optical vibrations at Γ, without the longitudinal shift, in cm⁻¹: 123 (×3), 126 (×3), 135* (×3), 167* (×3), 260 (×3), 307* (×3), 442 (×3), 564 (×2), 602* (×3), 861. Those marked * are infrared-active. The lowest one's kinetic energy is 100% Ba, and the highest one's 100% O. With the field that a long polar wave brings, the polar vibrations reach 738 cm⁻¹ at most, so the highest frequency is still the 861 of one that isn't polar."]}, "run_times": {"this_calculation": ["Our DFT code, HSE06+D3 DFPT Γ-point phonons with their ground state (10 atoms, 4×4×4 k-mesh): 2.2 min on 16 vCPUs (AMD EPYC).", "Our DFT code, HSE06 single point (10 atoms, 3×3×3 k-mesh): 27 s on 16 vCPUs (AMD EPYC).", "Our DFT code, HSE06 DFPT permittivity and Born charges with their ground state (10 atoms, 3×3×3 k-mesh): 24 s on 16 vCPUs (AMD EPYC).", "Together these used 49 vCPU-minutes."]}}